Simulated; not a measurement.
{"subject": "Diffusion of one C adatom on fcc Co(111)", "series": ["Adatoms on fcc Co(111), in which the adatom changes", "C adatoms on metals' close-packed faces, in which the substrate's metal changes"], "substrate": "The cell has Co₆₄ and one adatom, in 10.06 × 10.06 Å at 60°, and is 21.9 Å high. It was cut from the fcc crystal (a = 3.557 Å in RPBE), with close-packed rows along x, and its lowest 32 atoms are held. In RPBE the slab's moments of over 0.3 μB are all parallel. The clean slab was relaxed in each semilocal method, also from one random shake, which found nothing lower by over 0.02 eV. No other reconstruction was tried, whatever the real face does.", "method": {"RPBE": "Plane-wave PAW in the DFT code, with a cutoff of 420 eV (the middle of a smooth one), 3 × 3 k-points centred on Γ, Gaussian smearing of 0.15 eV extrapolated to zero, and a dipole correction. Spin is collinear, with a free moment. Each site and saddle is converged to 0.03 eV/Å on DFT's own forces, and each saddle's DFT curvature along its path is negative or nearly zero, unless a doubt says otherwise. Forces had an SCF tolerance of 1e-6 eV an atom, which is looser than the default. Each energy had the default, and the program's search for lower electronic states. In a magnetic slab that search keeps the order of the slab's moments.", "r²SCAN+rVV10": "Converged in the same way at its own lattice constant (-1.5%), with a cutoff of 510 eV. RPBE's points didn't give its barriers, so it had a search of its own, from those paths.", "search": "The learned potential PET-OMat-S v1.0.0, corrected to this case's 11 RPBE points, proposed the structures. From 6 unlike places it found 2 sites and traced 2 paths between sites. Exchange with the surface's atoms isn't covered. Every energy here is DFT's, but which sites a saddle joins, and the stability of each point in other directions, rest on that corrected potential.", "left_out": "The energies have no zero-point or thermal part, and no spin–orbit coupling. The cell is neutral, and the surface has no defects but those named."}, "known_errors": ["Against 87 measured barriers on flat faces, mostly of metals, r²SCAN+rVV10's median error is 26% (0.08 eV), more often too high than too low, which misses our mark of 20%. Between cases that share an adatom or a substrate and differ by over 0.1 eV, it has the right order in 169 of 186 pairs, with a mean error of 47% of the mean difference. The measurements have errors too, and those of different laboratories sometimes differ severalfold. On the 67 that all three have, the median errors are 25% in r²SCAN+rVV10, 26% in PBEsol and 19% in RPBE.", "Against 26 measured adsorption energies of metal atoms, nearly all on metals, r²SCAN+rVV10's median error is 26% (0.53 eV; always guessing the measured median gives 15%), and it binds too strongly in 21. That misses our mark of 10%.", "A harder search from other starts, begun on another potential, was made for 24 random cases of this sort. It changed none of 31 barriers by over 0.03 eV, and 2 more had a value in only one of the searches. Rearranged structures are only met by chance, and it met one over 0.1 eV below the usual search's lowest in 1 of those cases. In one its lowest site was 1.6 eV (20%) higher.", "In 15 random cases on flat metals, two more layers with a finer k-mesh and more vacuum changed barriers by a mean of 0.01 eV (2% of their mean size) and at most 0.03 eV, and adsorption energies by a mean of 0.04 eV (1% or less of their mean size) and at most 0.14 eV. In 1 case the larger cell gave no barrier. In one more the two cells' lowest sites were unlike structures, 2.8 eV apart.", "In 11 random cases on flat metals, a wider cell changed barriers by a mean of 0.01 eV (3% of their mean size) and at most 0.07 eV, and adsorption energies by a mean of 0.04 eV (1% of their mean size) and at most 0.11 eV. In one more the two cells' lowest sites were unlike structures, 1.1 eV apart."], "meanings": "An adsorption energy is from the clean slab and the free atom, and is negative where the atom binds. A barrier for hopping is the highest saddle on the lowest route that was found from the adatom's lowest site to a copy of it, less that site's energy. A structure counts as rearranged, and not as a site, if an atom of the slab has left its place, or if the adatom lies over 2 Å below where it would touch the slab from above (by covalent radii).", "energies_eV": {"barrier for hopping, in the easiest direction": {"RPBE": 0.265, "r²SCAN+rVV10": 0.187}, "adsorption energy": {"RPBE": -6.396, "r²SCAN+rVV10": -6.596}}, "rates_per_second": {"about": "At 25, 100, 250 and 400 °C, for crossing one copy of that saddle from the site that its barrier counts from, by transition-state theory with no tunnelling or recrossing. Every method takes RPBE's prefactors, which treat the adatom alone, on a held slab, as a quantum harmonic oscillator. The prefactors haven't been checked against measurements, and an error of 0.1 eV in a barrier changes a rate 49-fold at 25 °C and 5.6-fold at 400 °C.", "hopping, in the easiest direction": {"prefactor": "1.3e13, 1.2e13, 1.2e13, 1.2e13 (from vibrations of 14.2, 14.2 and 16.4 THz at the site, and 14.3 and 19.8 THz across the saddle)", "RPBE": "4.3e8, 3.3e9, 3.4e10, 1.2e11", "r²SCAN+rVV10": "8.9e9, 3.7e10, 1.9e11, 4.8e11"}}, "routes_in_RPBE": {"barrier for hopping, in the easiest direction": "Routes of this height span the whole plane. On the corrected potential one of them has 2 moves, of 1.5 and 1.5 Å, and advances by (-2.5, 0.0) Å."}, "sites_and_saddles_in_RPBE": {"lowest site": {"place": "an hcp hollow (above an atom of the second layer)", "nearest_neighbours_A": "3 Co at 1.78", "height_over_the_clean_slab's_outermost_atom_A": 0.98, "most_displaced_atom_of_the_slab": "Co, by 0.10 Å", "adatom's_Bader_charge_e": -0.69, "adatom's_Hirshfeld_moment_muB_along_the_top_layer's": -0.13, "change_in_the_work_function_eV": 0.09, "atoms_around_the_adatom_A": "C 0.00 0.00 0.00; Co 0.00 -1.53 -0.92; Co -1.32 0.76 -0.92; Co 1.32 0.76 -0.92; Co 0.00 0.00 -2.94; Co -2.54 -1.46 -0.98; Co 2.54 -1.46 -0.98; Co 0.00 2.93 -0.98; Co -1.26 -2.18 -2.96; Co 1.26 -2.18 -2.96; Co -2.52 0.00 -2.96; Co 2.52 0.00 -2.96; Co -1.26 2.18 -2.96; Co 1.26 2.18 -2.96; Co 1.26 -3.64 -0.99; Co -1.26 -3.64 -0.99; Co -3.78 0.73 -0.99; Co -2.52 2.91 -0.99; Co 3.78 0.73 -0.99; Co 2.52 2.91 -0.99"}, "saddle of the hop": {"energy_over_the_lowest_site_eV": 0.265, "place": "0.2 Å from a bridge", "nearest_neighbours_A": "2 Co at 1.74, 1 Co at 1.98", "height_over_the_clean_slab's_outermost_atom_A": 0.94, "most_displaced_atom_of_the_slab": "Co, by 0.22 Å", "adatom's_Bader_charge_e": -0.72, "adatom's_Hirshfeld_moment_muB_along_the_top_layer's": -0.11, "change_in_the_work_function_eV": 0.07, "adatom's_rough_share_of_the_motion_along_the_path": 0.72, "atoms_around_the_adatom_A": "C 0.00 0.00 0.00; Co 0.54 1.39 -0.90; Co -0.93 -1.17 -0.90; Co 1.57 -0.90 -0.81; Co -2.00 1.16 -0.87; Co -0.82 0.48 -2.90; Co 2.99 1.22 -0.94; Co 0.44 -3.20 -0.94; Co 1.69 0.49 -2.90; Co 0.42 -1.71 -2.90; Co -0.83 3.42 -0.95; Co -3.38 -0.99 -0.95; Co 1.71 3.43 -0.95; Co -2.12 -3.20 -0.95; Co -2.12 -1.70 -2.95; Co 0.42 2.69 -2.95"}, "other site 1": {"energy_over_the_lowest_site_eV": 0.199, "place": "an fcc hollow (above no atom of the second layer)", "nearest_neighbours_A": "3 Co at 1.79", "height_over_the_clean_slab's_outermost_atom_A": 1.09, "most_displaced_atom_of_the_slab": "Co, by 0.11 Å", "adatom's_Bader_charge_e": -0.69, "adatom's_Hirshfeld_moment_muB_along_the_top_layer's": -0.11, "change_in_the_work_function_eV": 0.11, "atoms_around_the_adatom_A": "C 0.00 0.00 0.00; Co -1.29 -0.75 -0.99; Co 1.30 -0.75 -0.99; Co 0.00 1.50 -0.99; Co -2.54 1.46 -1.09; Co 0.00 -2.93 -1.09; Co 2.54 1.46 -1.09; Co -1.26 0.73 -3.05; Co 1.26 0.73 -3.04; Co 0.00 -1.45 -3.05; Co -3.78 -0.72 -1.10; Co -2.51 -2.91 -1.10; Co -1.26 3.63 -1.10; Co 1.26 3.63 -1.10; Co 2.51 -2.91 -1.10; Co 3.78 -0.72 -1.10"}}, "in_the_other_searches": {"r²SCAN+rVV10": {"lowest site": {"place": "an fcc hollow (above no atom of the second layer)", "nearest_neighbours_A": "3 Co at 1.79", "size_of_the_adatom's_moment_muB": 0.08}, "saddle of the easiest hop": {"place": "0.3 Å from a bridge", "nearest_neighbours_A": "2 Co at 1.74, 1 Co at 1.95", "size_of_the_adatom's_moment_muB": 0.13}}}, "clean_surface": {"work_function_eV": {"RPBE": 4.82, "r²SCAN+rVV10": 5.2}, "top_layer's_d_band_centre_from_the_Fermi_level_eV": {"RPBE": {"Co": -1.34}}, "largest_Hirshfeld_moment_of_an_atom_muB": {"RPBE": 1.76, "r²SCAN+rVV10": 1.86}}, "free_atom": {"moment_muB": {"RPBE": 2.0, "r²SCAN+rVV10": 2.0}}, "run_times": ["r²SCAN+rVV10 relaxation of a bulk metal in the DFT code (1 atoms): 13 s on 8 vCPUs (AMD EPYC).", "r²SCAN+rVV10 relaxation of a clean slab (64 atoms): 470 s on 16 vCPUs (AMD EPYC).", "RPBE relaxation of a bulk metal in the DFT code (1 atoms): 6 s on 8 vCPUs (AMD EPYC).", "RPBE relaxation of a clean slab, 2 runs (64 atoms): 52 to 285 s each on 16 vCPUs (Intel Xeon).", "search for sites and paths on the learned potential PET-OMat-S v1.0.0 (65 atoms): 66 s on 8 vCPUs (AMD EPYC).", "RPBE single points that steer the search in the DFT code, 2 runs (65 atoms): 13 to 15 s each on one H100.", "search for sites and paths on the learned potential PET-OMat-S v1.0.0, corrected to the DFT points so far, 4 runs (65 atoms): 72 to 145 s each on 8 vCPUs (AMD EPYC, Intel Xeon).", "RPBE points that settle a minimum, and its search for lower states, in the DFT code, 2 runs (65 atoms): 30 to 31 s each on one H100.", "RPBE points that settle a saddle, and its search for lower states, in the DFT code (65 atoms): 43 s on one H100.", "RPBE single point of a clean slab, with the search for lower states, in the DFT code (64 atoms): 154 s on 16 vCPUs (AMD EPYC).", "RPBE states of a free atom in the DFT code (1 atoms): 84 s on 8 vCPUs (AMD EPYC 9755).", "RPBE single points for the adatom's vibrations in the DFT code, 2 runs (65 atoms): 26 to 29 s each on one H100.", "r²SCAN+rVV10 single point of a clean slab, with the search for lower states, in the DFT code (64 atoms): 532 s on 16 vCPUs (Intel Xeon).", "r²SCAN+rVV10 states of a free atom in the DFT code (1 atoms): 70 s on 8 vCPUs (Intel Xeon).", "r²SCAN+rVV10 points that settle a minimum, and its search for lower states, in the DFT code, 2 runs (65 atoms): 33 to 39 s each on one H100.", "r²SCAN+rVV10 points that settle a saddle, and its search for lower states, in the DFT code, 2 runs (65 atoms): 50 to 76 s each on one H100."]}